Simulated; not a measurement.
{"formula": "RuAu3Zn6", "space_group": "P2_1/m", "property": "electric field gradients and quadrupole couplings", "method": {"name": "r²SCAN", "program": "dft", "known_error": "These runs use's own PAW data, which differ from the ground state's."}, "notes": ["The gradients are for atoms at rest. Vzz is the tensor's principal value of largest size. A coupling is the size of eQVzz/h, for the isotope's tabulated quadrupole moment Q (Stone, IAEA, INDC(NDS)-0833, 2021). A site's number counts its element's sites in the structure's order.", "Spin–orbit coupling is left out, which can move the gradients at and beside Au. In our tests it moved some heavy elements' by next to nothing, and Bi's in Bi₂Se₃ by over half."], "caution": "Some of these results are doubtful; see the notes after them.", "values": {"sites": {"Ru": {"Vzz_1e21_V_per_m2": -1.95, "asymmetry": 0.36, "isotope": "101Ru", "quadrupole_coupling_size_MHz": 21.7, "highest_NQR_line_MHz": 6.36}, "Au1": {"Vzz_1e21_V_per_m2": -16.3, "asymmetry": 0.32, "Vzz_axis": "at 56° to its shortest bond (to Zn)", "isotope": "197Au", "quadrupole_coupling_size_MHz": 215, "highest_NQR_line_MHz": 109}, "Au2": {"Vzz_1e21_V_per_m2": 6.4, "asymmetry": 0.94, "Vzz_axis": "towards a neighbouring Zn", "isotope": "197Au", "quadrupole_coupling_size_MHz": 84.6, "highest_NQR_line_MHz": 48.1}, "Au3": {"Vzz_1e21_V_per_m2": -10.8, "asymmetry": 0.26, "Vzz_axis": "along its bonds to Au and Ru", "isotope": "197Au", "quadrupole_coupling_size_MHz": 142, "highest_NQR_line_MHz": 72.0}, "Zn1": {"Vzz_1e21_V_per_m2": 3.23, "asymmetry": 0.0, "isotope": "67Zn", "quadrupole_coupling_size_MHz": 9.53, "highest_NQR_line_MHz": 2.86}, "Zn2": {"Vzz_1e21_V_per_m2": -1.54, "asymmetry": 0.43, "isotope": "67Zn", "quadrupole_coupling_size_MHz": 4.55, "highest_NQR_line_MHz": 1.32}, "Zn3": {"Vzz_1e21_V_per_m2": -2.21, "asymmetry": 0.97, "isotope": "67Zn", "quadrupole_coupling_size_MHz": 6.52, "highest_NQR_line_MHz": 1.73}, "Zn4": {"Vzz_1e21_V_per_m2": -4.78, "asymmetry": 0.49, "isotope": "67Zn", "quadrupole_coupling_size_MHz": 14.1, "highest_NQR_line_MHz": 4.05}, "Zn5": {"Vzz_1e21_V_per_m2": -2.26, "asymmetry": 0.51, "isotope": "67Zn", "quadrupole_coupling_size_MHz": 6.67, "highest_NQR_line_MHz": 1.91}, "Zn6": {"Vzz_1e21_V_per_m2": -2.47, "asymmetry": 0.48, "isotope": "67Zn", "quadrupole_coupling_size_MHz": 7.28, "highest_NQR_line_MHz": 2.1}}}, "structure": {"cell": {"a": 7.4, "b": 4.387, "c": 9.775, "beta": 110.4}, "sites": [["Ru", "2e", 0.1847, 0.25, 0.1214], ["Au", "2e", 0.3861, 0.25, 0.9141], ["Au", "2e", 0.7686, 0.25, 0.5239], ["Au", "2e", 0.9823, 0.25, 0.3249], ["Zn", "2e", 0.1979, 0.25, 0.6263], ["Zn", "2e", 0.3846, 0.25, 0.4102], ["Zn", "2e", 0.5691, 0.25, 0.2246], ["Zn", "2e", 0.6211, 0.25, 0.7495], ["Zn", "2e", 0.8051, 0.25, 0.0314], ["Zn", "2e", 0.9953, 0.25, 0.8359]], "relaxed_in": "r²SCAN", "starting_structure": "a calculated one from the Alexandria database"}, "ground_state": {"method": "r²SCAN", "program": "dft", "energy_above_hull_meV_per_atom": 37, "magnetic_order": "none"}, "notes_on_the_results": {"notes": ["By Löwdin's projections in the DFT code, Au1's d orbitals hold 9.76 electrons, and dxy + dx²−y² − (dxz + dyz)/2 − dz² is +0.02, with z along the axis of Vzz; Au2's d orbitals hold 9.77 electrons, and dxy + dx²−y² − (dxz + dyz)/2 − dz² is −0.01, with z along the axis of Vzz; Au3's d orbitals hold 9.76 electrons, and dxy + dx²−y² − (dxz + dyz)/2 − dz² is +0.02, with z along the axis of Vzz. These counts move charge from anions to cations, so they compare only between sites with like neighbours, and to about 0.03 electron. A positive imbalance makes Vzz more positive, but uneven p orbitals, which aren't counted, often outweigh it.", "The gradient at Au1, Au2 and Au3 is less sure than the known error says. Those of linear gold(I) were 11 to 38% too small, and those of square-planar gold(III) up to 1.9 mm/s off, most of all where the measured one is near zero.", "At Ru, Zn1, Zn2, Zn3, Zn4, Zn5 and Zn6, a coarser mesh of k-points may change the gradient by up to a quarter, or by 0.04 × 10²¹ V/m² where it is small.", "Where the asymmetry is near 1, Vzz's sign and axis say little."]}, "run_times": {"this_property": ["r²SCAN single point with electric field gradients (20 atoms, 630 k-points): 77 s on 16 vCPUs (Intel Xeon).", "r²SCAN single point with electric field gradients on a coarser k-mesh as a check (20 atoms, 320 k-points): 82 s on 4 vCPUs (Intel Xeon).", "r²SCAN single point (20 atoms, 320 k-points): 53 s on 16 vCPUs (Intel Xeon).", "Together these used 40 vCPU-minutes."]}}